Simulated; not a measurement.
{"formula": "MgV2Rh3Sb3", "space_group": "Cc", "property": "effective masses", "method": {"name": "r²SCAN without spin–orbit coupling or phonons, as the bare bands' conductivity masses, averaged over each edge's carriers at 300 K", "program": "The DFT code and BoltzTraP2 26.3.1", "known_error": "We have no test on the edges of a gap that may lie between d levels, whose masses depend strongly on the functional."}, "notes": ["A carrier's mass is the harmonic mean over directions.", "The distance to the next band is the least at one k-point, among the states within 0.1 eV of the edge.", "Spin–orbit coupling on its heavy atoms can change the masses markedly.", "Coordinates of k are in the reciprocal axes of the conventional cell."], "caution": "Some of these results are doubtful; see the notes after them.", "structure": {"cell": {"a": 7.439, "b": 12.838, "c": 7.46, "beta": 109.75}, "sites": [["Mg", "4a", 0, 0.0848, 0], ["V", "4a", 0.0016, 0.2507, 0.5075], ["V", "4a", 0.0066, 0.4163, 0.0076], ["Rh", "4a", 0.3617, 0.4041, 0.1123], ["Rh", "4a", 0.3724, 0.2395, 0.64], ["Rh", "4a", 0.3972, 0.0838, 0.1394], ["Sb", "4a", 0.2462, 0.0777, 0.7602], ["Sb", "4a", 0.2499, 0.2453, 0.2625], ["Sb", "4a", 0.2622, 0.4187, 0.7458]], "relaxed_in": "r²SCAN", "starting_structure": "a calculated one from the Open Quantum Materials Database"}, "values": {"electron_mass_mₑ": 1.3, "electron_masses_by_direction_mₑ": {"at 17° from the normal to the ab plane": 1.0, "along b": 1.1, "at 17° from a": 2.0}, "electron_density_of_states_mass_mₑ": 1.3, "effective_density_of_conduction_states_at_300_K_per_cm3": 3.6e+19, "conduction_bottom_at": "zone-boundary point k = (0, 1, 0)", "distance_to_the_next_conduction_band_eV": 0.29, "hole_mass_mₑ": 2.9, "hole_masses_by_direction_mₑ": {"at 6° from c": 1.3, "at 6° from the normal to the bc plane": 6.5, "along b": 10}, "hole_density_of_states_mass_mₑ": 6.0, "effective_density_of_valence_states_at_300_K_per_cm3": 3.7e+20, "valence_top_at": "near k = (0.59, 0.05, −0.05)", "distance_to_the_next_valence_band_eV": 0.02}, "ground_state": {"method": "r²SCAN", "program": "dft", "energy_above_hull_meV_per_atom": 0, "magnetic_order": "none"}, "notes_on_the_results": {"notes": ["The gap of these bands, 0.54 eV, is well under HSE06's with spin–orbit coupling, 1.15, but HSE06 can overstate the gaps of such compounds, so either may be the nearer.", "The remaining notes are on the crystal's structure and ground state.", "Without spin–orbit coupling, a narrow gap in r²SCAN of a compound of Sb, Te, Hg or Tl can be too wide as well as too narrow."]}, "run_times": {"this_property": ["r²SCAN single point with band energies, 5 runs (18 atoms, 84 k-points): from 35 s (bands at 55 k-points) to 2.2 min (bands at 320 k-points) on 16 vCPUs, summing to 5.8 min.", "r²SCAN single point with band energies (18 atoms, 84 k-points, bands at 1 k-point): 47 s on 4 vCPUs (Intel Xeon).", "BoltzTraP2, band interpolation and Boltzmann transport (18 atoms, 9 bands, 580 irreducible k-points): 10 s on 4 vCPUs (AMD EPYC).", "Together these used 97 vCPU-minutes."]}}